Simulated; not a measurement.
{"formula": "BaAu2Al", "space_group": "P6_3/mmc", "property": "Mössbauer parameters", "of": {"nucleus": "197Au"}, "method": {"name": "r²SCAN", "program": "dft", "known_error": "Those of linear gold(I) were 11 to 38% too small, and those of square-planar gold(III) up to 1.9 mm/s off, most of all where the measured one is near zero."}, "notes": ["Spin–orbit coupling is left out, which can move the gradients at and beside Au. In our tests it moved some heavy elements' by next to nothing, and Bi's in Bi₂Se₃ by over half.", "The line was fitted to shifts from −1.47 to +2.45 mm/s, so one outside that range may be further off."], "caution": "The crystal's structure or ground state is in some doubt; see the notes after the results.", "structure": {"cell": {"a": 4.525, "c": 11.619}, "sites": [["Ba", "2c", "1/3", "2/3", 0.25], ["Au", "4f", "1/3", "2/3", 0.549], ["Al", "2a", 0, 0, 0]], "relaxed_in": "r²SCAN", "starting_structure": "a calculated one from the Alexandria database"}, "values": {"sites": {"Au": {"isomer_shift_mm_per_s": null, "quadrupole_splitting_mm_per_s": 2.84, "Vzz_1e21_V_per_m2": 26.7, "asymmetry": 0, "Vzz_axis": "along c"}}}, "ground_state": {"method": "r²SCAN", "program": "dft", "energy_above_hull_meV_per_atom": 62, "magnetic_order": "none"}, "notes_on_the_results": {"notes": ["The parameters are for atoms at rest. Velocities are for the γ ray of 77.3 keV. The splitting has the sign of eQVzz, for the ground level's tabulated quadrupole moment Q of +547 mb (Stone, IAEA, INDC(NDS)-0833, 2021).", "At Au the isomer shift comes out as +4.43 mm/s.", "By Löwdin's projections in the DFT code, Au's d orbitals hold 9.64 electrons, and dxy + dx²−y² − (dxz + dyz)/2 − dz² is −0.06, with z along the axis of Vzz. These counts move charge from anions to cations, so they compare only between sites with like neighbours, and to about 0.03 electron. A positive imbalance makes Vzz more positive, but uneven p orbitals, which aren't counted, often outweigh it.", "The isomer shift is against a source in Pt, from the density at the nucleus by a straight line that is fitted to the measured shifts of 12 sites. It misses those by nearly a fifth of their range, so the shift isn't given as a value.", "The remaining notes are on the crystal's structure and ground state.", "Another structure of this formula, one built by analogy with a form of BaAu₂Cd, in space group Pnma, lies 59 meV per atom below the crystal."]}, "run_times": {"this_property": ["r²SCAN single point with electric field gradients (8 atoms, 2,268 k-points): 36 s on 4 vCPUs (Intel Xeon).", "r²SCAN single point with electric field gradients on a coarser k-mesh as a check (8 atoms, 1,176 k-points): 20 s on 4 vCPUs (Intel Xeon).", "r²SCAN single point (8 atoms, 605 k-points): 31 s on 4 vCPUs (Intel Xeon).", "Together these used 5.8 vCPU-minutes."]}}